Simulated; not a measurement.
{"formula": "ZnS", "space_group": "P3m1", "property": "effective masses", "method": {"name": "r²SCAN without spin–orbit coupling or phonons, as the bare bands' conductivity masses, averaged over each edge's carriers at 300 K", "program": "The DFT code and BoltzTraP2 26.3.1", "known_error": "In our tests against HSE06 with spin–orbit coupling, r²SCAN's mean masses were 8% off for the electrons of 12 semiconductors and 13% off for the holes of nine, which were mostly too light."}, "notes": ["A carrier's mass is the harmonic mean over directions.", "The distance to the next band is the least at one k-point, among the states within 0.1 eV of the edge.", "Spin–orbit coupling splits a degenerate valence top, and can make the holes' density-of-states mass lighter.", "The remaining notes are on the crystal's structure and ground state.", "The gap in r²SCAN is typically 20 to 30% too narrow, by our tests."], "structure": {"cell": {"a": 3.809, "c": 43.623}, "sites": [["Zn", "1a", 0, 0, 0], ["Zn", "1a", 0, 0, 0.143], ["Zn", "1a", 0, 0, 0.2861], ["Zn", "1a", 0, 0, 0.4291], ["Zn", "1a", 0, 0, 0.6431], ["Zn", "1a", 0, 0, 0.786], ["Zn", "1b", "1/3", "2/3", 0.0714], ["Zn", "1b", "1/3", "2/3", 0.2145], ["Zn", "1b", "1/3", "2/3", 0.3576], ["Zn", "1b", "1/3", "2/3", 0.5718], ["Zn", "1b", "1/3", "2/3", 0.8573], ["Zn", "1c", "2/3", "1/3", 0.5004], ["Zn", "1c", "2/3", "1/3", 0.7145], ["Zn", "1c", "2/3", "1/3", 0.9287], ["S", "1a", 0, 0, 0.0535], ["S", "1a", 0, 0, 0.1966], ["S", "1a", 0, 0, 0.3396], ["S", "1a", 0, 0, 0.4826], ["S", "1a", 0, 0, 0.6966], ["S", "1a", 0, 0, 0.8395], ["S", "1b", "1/3", "2/3", 0.125], ["S", "1b", "1/3", "2/3", 0.2681], ["S", "1b", "1/3", "2/3", 0.4112], ["S", "1b", "1/3", "2/3", 0.6253], ["S", "1b", "1/3", "2/3", 0.9108], ["S", "1c", "2/3", "1/3", 0.5539], ["S", "1c", "2/3", "1/3", 0.7681], ["S", "1c", "2/3", "1/3", 0.9822]], "relaxed_in": "r²SCAN", "starting_structure": "a calculated one from the Materials Project"}, "values": {"electron_mass_mₑ": 0.22, "electron_masses_by_direction_mₑ": {"in the ab plane": 0.21, "along c": 0.23}, "electron_density_of_states_mass_mₑ": 0.2, "effective_density_of_conduction_states_at_300_K_per_cm3": 2.3e+18, "conduction_bottom_at": "Γ", "distance_to_the_next_conduction_band_eV": 0.04, "hole_mass_mₑ": 1.4, "hole_masses_by_direction_mₑ": {"in the ab plane": 1.1, "along c": 3.3}, "hole_density_of_states_mass_mₑ": 1.8, "effective_density_of_valence_states_at_300_K_per_cm3": 6e+19, "valence_top_at": "Γ", "distance_to_the_next_valence_band_eV": 0.0}, "measured": ["Measured on ZnS (phase not stated): electron mass 0.27 m_e.", "Measured on ZnS (wurtzite, P63mc): electron mass 0.27 m_e (in the basal plane).", "Measured on ZnS (wurtzite, P63mc): electron mass 0.28 m_e (along c).", "Measured on ZnS (phase not stated): electron mass 0.28 m_e (at Γ).", "Measured on ZnS (hexagonal (C6v)): electron mass 0.28 m_e (single crystal).", "Measured on ZnS (wurtzite, P63mc): electron mass 0.28 m_e (in the basal plane).", "Measured on ZnS (phase not stated): hole mass 0.59 m_e.", "Measured on ZnS (P63mc): hole mass 0.49 m_e (in the basal plane, top).", "Measured on ZnS (hexagonal): hole mass 1.4 m_e (along c, heavy hole).", "Measured on ZnS (phase not stated): hole mass 0.58 m_e.", "Measured on ZnS (α, P63mc): hole mass 0.5 m_e (in the basal plane).", "Measured on ZnS (wurtzite, P63mc): hole mass 1.4 m_e (along c).", "Measured on ZnS (phase not stated): hole mass 1.4 m_e (along c)."], "ground_state": {"method": "r²SCAN", "program": "dft", "energy_above_hull_meV_per_atom": 0, "magnetic_order": "none"}, "notes_on_the_results": {"notes": ["Two bands meet at the valence top."]}, "run_times": {"this_property": ["r²SCAN single point with band energies, 6 runs (28 atoms, 36 k-points): from 15 s (bands at 16 k-points) to 94 s (bands at 320 k-points) on 16 vCPUs (AMD EPYC), summing to 4.9 min.", "BoltzTraP2, band interpolation and Boltzmann transport (28 atoms, 21 bands, 164 irreducible k-points): 11 s on 4 vCPUs (Intel Xeon).", "Together these used 79 vCPU-minutes."]}}